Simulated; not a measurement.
{"formula": "Cs3Bi2I6Cl3", "space_group": "P-3m1", "property": "relaxed structure and ground state", "method": {"name": "rVV10", "program": "VASP 6.6.1", "in_general": "The crystal is relaxed with density functional theory in VASP, a plane-wave PAW code, using rVV10, a nonlocal van der Waals functional, with spin. DFT starts from a learned potential's guess (PET-MAD or PET-OMat) where that lies near the starting structure, and from the starting structure too where the guess goes far. A few collinear magnetic orders are tried wherever a moment survives, and the relaxation keeps the starting symmetry unless such an order lowers it. All this is at 0 K, for perfectly ordered crystals, without zero-point energy, spin–orbit coupling or a Hubbard U. VASP gives the energies, forces and stresses, and our own optimiser moves the atoms and the cell, with the stress corrected for the finite cutoff.", "caveats": ["Spin–orbit coupling, which is left out, may narrow this gap. In our tests on 266 insulators with bismuth, pooled over methods from PBE and r²SCAN to hybrids and G₀W₀, it took 0.45 eV off the gap in the median, and up to 1.7."]}, "values": {"volume_Å3_per_atom": 42.34, "density_g_per_cm3": 4.72, "formation_energy_eV_per_atom": -1.201, "band_gap_eV": 1.73, "least_direct_gap_eV": 1.78, "magnetic_order": "none"}, "structure": {"cell": {"a": 8.275, "c": 9.996}, "sites": [["Cs", "1a", 0, 0, 0], ["Cs", "2d", "1/3", "2/3", 0.3106], ["Bi", "2d", "1/3", "2/3", 0.833], ["I", "6i", 0.1607, 0.8393, 0.6675], ["Cl", "3e", 0.5, 0, 0]], "relaxed_in": "rVV10", "starting_structure": "a calculated one, made by putting other elements into a structure from the Materials Project or the Crystallography Open Database and relaxing it with the learned potential PET-OMat", "before_relaxation": {"space_group": "P-3m1", "cell": {"a": 8.418, "c": 10.367}, "sites": [["Cs", "1a", 0, 0, 0], ["Cs", "2d", "1/3", "2/3", 0.3162], ["Bi", "2d", "1/3", "2/3", 0.8423], ["I", "6i", 0.1659, 0.8341, 0.679], ["Cl", "3e", 0.5, 0, 0]]}}, "notes_on_the_results": {"notes": ["Relaxed Cs₃Bi₂I₆Cl₃: space group P-3m1, 14 atoms in the primitive cell, 42.34 Å³ per atom, 4.72 g/cm³", "Neighbours: Cs1 has 6 I at 4.04 Å and 6 Cl at 4.14 Å [CsI₆Cl₆ cuboctahedron]. Cs2 has 3 Cl at 3.92 Å and 9 I (6 at 4.14 and 3 at 4.34 Å) [CsCl₃I₉ cuboctahedron]. Bi has 3 Cl at 2.91 Å and 3 I at 2.98 Å. I has 1 Bi at 2.98 Å and 4 Cs (1 at 4.04, 2 at 4.14 and 1 at 4.34 Å). Cl has 2 Bi at 2.91 Å (180° apart) and 4 Cs (2 at 3.92 and 2 at 4.14 Å).", "Formation energy: −1.201 eV per atom, from bcc Cs (space group Im-3m), rhombohedral Bi (space group R-3m), solid I₂ (space group Cmce) and Cl₂ molecules.", "Magnetism: no moments survive from a start with parallel spins.", "Band gap (rVV10): 1.73 eV, indirect, from A to Γ. The least direct gap is 1.78 eV, at Γ. Spin–orbit coupling, which is left out, may narrow this gap. In our tests on 266 insulators with bismuth, pooled over methods from PBE and r²SCAN to hybrids and G₀W₀, it took 0.45 eV off the gap in the median, and up to 1.7."]}, "run_times": {"this_calculation": ["The learned potential PET-MAD, first guess at the structure, which DFT may not use (14 atoms): 13 s on 4 vCPUs (Intel Xeon).", "VASP, rVV10 single point (14 atoms, 9 k-points, spin-polarised, light settings): 61 s on 16 vCPUs (AMD EPYC).", "The learned potential PET-OMat, finite-difference Hessian to precondition DFT's relaxation, 2 runs (14 atoms): 10 to 11 s each on 4 vCPUs (AMD EPYC).", "VASP, rVV10 relaxation, 2 runs (14 atoms): 3.9 min (36 k-points, 3 steps) and 6.8 min (9 k-points, 5 steps) on 16 vCPUs (Intel Xeon).", "VASP, rVV10 single point with band energies (14 atoms, 18 k-points, bands at 77 k-points): 4.3 min on 16 vCPUs (Intel Xeon).", "Together these used 4.3 vCPU-hours."]}}